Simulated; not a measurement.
{"formula": "Cs2HgPdCl6", "space_group": "I4/mmm", "property": "dielectric response", "method": {"name": "r²SCAN perturbation theory for the field, and r²SCAN+rVV10 finite displacements for the vibrations, at 0 K", "program": "dft", "known_error": "In our tests against measurements, in r²SCAN, electronic permittivities under 5, in transition metals' compounds, were typically 10% off (4 crystals), and static ones under 20 were 4% off (85, mostly measured at room temperature)."}, "notes": ["In our tests on crystals that have gaps under 1.5 eV and no Pb or Bi, the electronic permittivity was up to 40% off.", "The indices and the reflectance, at normal incidence, hold well below the gap and above the vibrations, and the polarisability is by Clausius and Mossotti's relation. A single permittivity is a mean over directions, and the single index and the reflectance follow from the mean electronic permittivity. The principal indices are listed lowest first, and the birefringence is their spread.", "Tensors have x along a and y in the plane of a and b, and a Born tensor is that of the atom at its site's listed position, with a row for each direction of the field. An element's sites are numbered in the structure's order.", "The listed frequencies are harmonic, at Γ and transverse, with each degenerate set given once. Stability away from Γ wasn't calculated.", "The values leave out spin–orbit coupling.", "The remaining notes are on the crystal's structure and ground state.", "In our tests on compounds of Rh, Ir, Pd, Pt or Au with oxygen or a halogen, the gap in r²SCAN+rVV10 was typically 30 to 50% narrower than HSE06's, which may itself be too wide."], "caution": "Some of these results are doubtful; see the notes after them.", "structure": {"cell": {"a": 7.387, "c": 10.592}, "sites": [["Cs", "4d", 0, 0.5, 0.25], ["Hg", "2a", 0, 0, 0], ["Pd", "2b", 0, 0, 0.5], ["Cl", "4e", 0, 0, 0.2225], ["Cl", "8h", 0.2775, 0.2775, 0]], "relaxed_in": "r²SCAN+rVV10", "starting_structure": "a measured one from the Crystallography Open Database"}, "values": {"static_permittivity": 8.49, "electronic_permittivity": 4.84, "ionic_permittivity": 3.65, "refractive_index": 2.2, "principal_refractive_indices": [2.104, 2.104, 2.38], "birefringence": 0.275, "reflectance_below_the_gap": 0.141, "electronic_polarisability_Å3_per_formula_unit": 38.7, "static_permittivity_tensor": [[8.38, 0, 0], [0, 8.38, 0], [0, 0, 8.72]], "electronic_permittivity_tensor": [[4.43, 0, 0], [0, 4.43, 0], [0, 0, 5.66]], "born_charges_e": [{"site": "Cs", "mean": 1.35, "tensor": [[1.33, 0, 0], [0, 1.33, 0], [0, 0, 1.37]]}, {"site": "Hg", "mean": 2.25, "tensor": [[2.19, 0, 0], [0, 2.19, 0], [0, 0, 2.37]]}, {"site": "Pd", "mean": 1.18, "tensor": [[2.2, 0, 0], [0, 2.2, 0], [0, 0, -0.84]]}, {"site": "Cl1", "mean": -0.86, "tensor": [[-0.89, 0, 0], [0, -0.89, 0], [0, 0, -0.78]]}, {"site": "Cl2", "mean": -1.1, "tensor": [[-1.32, -0.9, 0], [-0.9, -1.32, 0], [0, 0, -0.67]]}], "infrared_active_frequencies_cm-1": [49, 51, 78, 85, 113, 128, 160, 314, 337], "permittivity_that_each_adds": [0.43, 0.39, 1.35, 0.51, 0.56, 0.05, 0.0, 0.33, 0.03], "other_optical_frequencies_cm-1": [39, 46, 47, 52, 92, 106, 153, 246, 271, 313], "highest_polar_longitudinal_frequency_cm-1": 339}, "ground_state": {"method": "r²SCAN+rVV10", "program": "dft", "energy_above_hull_meV_per_atom": 0, "magnetic_order": "none"}, "notes_on_the_results": {"notes": ["The least direct gap is only 1.28 eV in r²SCAN+rVV10, whose gaps are usually too narrow, so the electronic permittivity and the figures that grow with it may be too large. In our tests r²SCAN's ε∞ was 7% above measurement in GaAs, but 29% in Cu₂O, whose band edge has d states.", "Of the 3.65 that the ions add to the mean permittivity, 1.35 comes from the vibration at 78 cm⁻¹ (kinetic energy 37% Cl, 37% Hg and 22% Pd), 0.56 from that at 113 cm⁻¹ (94% Cl) and 0.51 from that at 85 cm⁻¹ (39% Cl, 30% Pd and 27% Hg). The lowest vibration that adds 0.1 or more is at 49 cm⁻¹ (61% Cs and 25% Hg), and adds 0.43. The polar vibrations' mean frequency, weighted by what each adds and taken over inverse squares, is 73 cm⁻¹.", "The lowest optical vibration's kinetic energy is 100% Cl, and the highest one's 78% Cl and 22% Hg.", "The structure's symmetry forbids piezoelectricity."]}, "run_times": {"this_property": ["r²SCAN+rVV10 finite-difference Γ-point phonons with their ground state (10 atoms, 75 k-points): 38 s on 16 vCPUs (AMD EPYC).", "r²SCAN DFPT permittivity and Born charges with their ground state (10 atoms, 75 k-points, 6×6×6 k-mesh for the density and further k-points of its own for the field's response): 55 s on 16 vCPUs (AMD EPYC).", "Together these used 25 vCPU-minutes."]}}